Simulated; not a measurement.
{"formula": "CuPtPSe2", "space_group": "Cmc2_1", "property": "plasma frequency and Fermi velocity", "method": {"name": "r²SCAN", "program": "The DFT code and BoltzTraP2 26.3.1", "known_error": "In our tests on 28 metals, its plasma frequencies missed the measured ones by 13% in the median and were mostly too high, most of all in the magnets Fe and FeSn, at 1.7 and 2.6 times the measured."}, "notes": ["BoltzTraP2 interpolated the bands from 509 irreducible k-points. The sums over the Fermi surface are at 300 K, without spin–orbit coupling. The plasma frequency is Drude's, unscreened. All electrons are taken to have one mean free path λ, which isn't calculated. Correlations that make electrons heavier are left out.", "The remaining notes are on the crystal's structure and ground state.", "r²SCAN puts Cu's and Ag's filled d levels too high, so such a compound's gap is typically 0.6 to 1.1 eV too narrow, and can close."], "caution": "Some of these results are doubtful; see the notes after them.", "values": {"plasma_frequency_eV": 1.01, "rms_fermi_velocity_1e5_m_per_s": 3.05, "resistivity_times_mean_free_path_1e-16_ohm_m2": 160, "lowest_plasma_frequency_eV": 0.8, "highest_plasma_frequency_eV": 1.23, "resistivity_times_mean_free_path_along_best_axis_1e-16_ohm_m2": 119, "resistivity_times_mean_free_path_along_worst_axis_1e-16_ohm_m2": 223}, "structure": {"cell": {"a": 3.806, "b": 16.399, "c": 5.934}, "sites": [["Cu", "4a", 0, 0.0491, 0], ["Pt", "4a", 0, 0.3136, 0.0148], ["P", "4a", 0, 0.2656, 0.3984], ["Se", "4a", 0, 0.0872, 0.6196], ["Se", "4a", 0, 0.3789, 0.629]], "relaxed_in": "r²SCAN", "starting_structure": "a calculated one, made by putting other elements into a structure from the Materials Project or the Crystallography Open Database and relaxing it with the learned potential PET-OMat"}, "ground_state": {"method": "r²SCAN", "program": "dft", "energy_above_hull_meV_per_atom": 20, "magnetic_order": "none"}, "notes_on_the_results": {"notes": ["The plasma frequency is 1.23 eV along a, 0.96 along c and 0.80 along b, with a root mean square of 1.01. On their own k-mesh, these sums have 0.078 states per eV and atom at the Fermi level.", "The resistivity times λ is 119 × 10⁻¹⁶ Ω m² along a, 173 along c and 223 along b, with a harmonic mean of 160.", "In this method it has few carriers, whose number rests on a slight overlap of the bands, so these figures are only rough."]}, "run_times": {"this_property": ["r²SCAN single point with band energies, 5 runs (10 atoms, 288 k-points): from 18 s (bands at 83 k-points) to 38 s (bands at 509 k-points) on 16 vCPUs (AMD EPYC), summing to 2.3 min.", "BoltzTraP2, band interpolation and Boltzmann transport, 3 runs (10 atoms, 4 bands): from 2 s (83 irreducible k-points) to 3 s (509 irreducible k-points) on 4 vCPUs (AMD EPYC), summing to 8 s.", "Together these used 38 vCPU-minutes."]}}